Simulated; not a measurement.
{"formula": "Ba2TmInSe5", "space_group": "Cmc2_1", "property": "effective masses", "method": {"name": "r²SCAN+rVV10 without spin–orbit coupling or phonons, as the bare bands' conductivity masses, averaged over each edge's carriers at 300 K", "program": "Our DFT code and BoltzTraP2 26.3.1", "known_error": "We have no test with 4f electrons in the core, and in our tests against HSE06 with spin–orbit coupling, r²SCAN's mean masses were 8% off for the electrons of 12 semiconductors and 13% off for the holes of nine, which were mostly too light."}, "notes": ["A carrier's mass is the harmonic mean over directions.", "The distance to the next band is the least at one k-point, among the states within 0.1 eV of the edge.", "Spin–orbit coupling on its heavy atoms can change the masses markedly.", "Real 4f levels, which are left out, can lie within the gap, and then take the place of a band edge.", "The remaining notes are on the crystal's structure and ground state.", "Tm is calculated as trivalent, with its 4f electrons held in the core, so their moment and levels are left out. Its PAW file is pslibrary's, regenerated with an added f projector that was set by agreement with VASP.", "Tm's empty 4f level may really lie below the conduction band, and narrow the gap.", "The gap in r²SCAN+rVV10 is typically 20 to 30% too narrow, by our tests."], "values": {"electron_mass_mₑ": 0.27, "electron_masses_by_direction_mₑ": {"along a": 0.18, "along c": 0.29, "along b": 0.52}, "electron_density_of_states_mass_mₑ": 0.28, "effective_density_of_conduction_states_at_300_K_per_cm3": 3.7e+18, "conduction_bottom_at": "Γ", "distance_to_the_next_conduction_band_eV": 0.51, "hole_mass_mₑ": 1.1, "hole_masses_by_direction_mₑ": {"along b": 0.55, "along c": 2.3, "along a": 2.4}, "hole_density_of_states_mass_mₑ": 1.3, "effective_density_of_valence_states_at_300_K_per_cm3": 3.9e+19, "valence_top_at": "Γ", "distance_to_the_next_valence_band_eV": 0.01}, "structure": {"cell": {"a": 4.24, "b": 18.746, "c": 13.303}, "sites": [["Ba", "4a", 0, 0.1178, 0], ["Ba", "4a", 0, 0.1334, 0.3689], ["Tm", "4a", 0, 0.2108, 0.6641], ["In", "4a", 0, 0.4478, 0.2445], ["Se", "4a", 0, 0.0515, 0.6304], ["Se", "4a", 0, 0.2911, 0.0268], ["Se", "4a", 0, 0.3119, 0.3108], ["Se", "4a", 0, 0.3551, 0.6816], ["Se", "4a", 0, 0.495, 0.9158]], "relaxed_in": "r²SCAN+rVV10", "starting_structure": "a calculated one from the Open Quantum Materials Database"}, "ground_state": {"method": "r²SCAN+rVV10", "program": "our DFT code", "energy_above_hull_meV_per_atom": 0, "magnetic_order_without_4f_moments": "none"}, "run_times": {"this_property": ["Our DFT code, r²SCAN+rVV10 single point with band energies, 6 runs (18 atoms, 20 k-points): from 24 s (bands at 28 k-points) to 2.7 min (bands at 320 k-points) on 16 vCPUs (AMD EPYC), summing to 8.8 min.", "BoltzTraP2, band interpolation and Boltzmann transport (18 atoms, 8 bands, 337 irreducible k-points): 15 s on 4 vCPUs (Intel Xeon).", "Together these used 2.4 vCPU-hours."]}}